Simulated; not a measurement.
{"formula": "MgHgSi2As4", "space_group": "I-4", "property": "spin–orbit splittings at the band edges", "method": {"name": "r²SCAN with spin–orbit coupling", "program": "dft", "known_error": "In our tests on 11 semiconductors with no atom heavier than tellurium, r²SCAN's split-off energies were typically 5% under the measured ones (in Carrier and Wei, arXiv:cond-mat/0403409), while its gaps are usually too narrow, and its spin splittings have had only one test against measurement (Sakano et al., arXiv:1205.3005)."}, "notes": ["The bands, and so the gap, were made self-consistent with spin–orbit coupling, with no atom moved."], "caution": "The crystal's structure or ground state is in some doubt; see the notes after the results.", "structure": {"cell": {"a": 5.9, "c": 10.879}, "sites": [["Mg", "2a", 0, 0, 0], ["Hg", "2c", 0, 0.5, 0.25], ["Si", "2b", 0, 0, 0.5], ["Si", "2d", 0, 0.5, 0.75], ["As", "8g", 0.2116, 0.2543, 0.6225]], "relaxed_in": "r²SCAN", "starting_structure": "a calculated one from the Open Quantum Materials Database"}, "values": {"r²SCAN_gap_without_the_coupling_eV": 1.14, "r²SCAN_gap_with_the_coupling_eV": 1.08, "valence_top_at": "Γ", "conduction_bottom_at": "Γ", "valence_split_off_energy_eV": 0.32, "valence_spin_splitting_meV": 3, "valence_spin_splitting_coefficient_α_eV_Å": 0.16, "conduction_spin_splitting_meV": 0, "conduction_spin_splitting_coefficient_α_eV_Å": 0.12}, "ground_state": {"method": "r²SCAN", "program": "dft", "energy_above_hull_meV_per_atom": 17, "magnetic_order": "none"}, "notes_on_the_results": {"notes": ["Without the coupling, the valence edge at Γ has three levels within 163 meV. With it, the second pair of levels there lies 119 meV lower than the first, and the third 405 meV lower. That fits one threefold level which the crystal field has split, with a split-off energy of 323 meV, though the levels' orbitals weren't examined.", "Without the coupling, the conduction edge isn't a threefold level that lies clear of the other bands, so it gets no split-off energy.", "Spins at the valence edge: the band's two branches lie 2.5 meV apart. The edge lies 0.008 Å⁻¹ from Γ, where time reversal makes them meet, and under 1 meV higher than the band there. Near Γ they part by 2αk, with a linear coefficient α of 0.16 eV Å across [0 0 1] and next to nothing along it. The spins turn the opposite way to k as k goes round the point, in Dresselhaus's pattern. Their component along any one axis makes up at most 50% of their squared length, with each direction of k weighted by its splitting squared.", "Spins at the conduction edge: the band's two branches lie within 1 meV of each other. Near Γ they part by 2αk, with a linear coefficient α of 0.12 eV Å across [0 0 1] and next to nothing along it. The spins turn the opposite way to k as k goes round the point, in Dresselhaus's pattern. Their component along any one axis makes up at most 50% of their squared length, with each direction of k weighted by its splitting squared.", "The remaining notes are on the crystal's structure and ground state.", "Without spin–orbit coupling, a narrow gap in r²SCAN of a compound of Sb, Te, Hg or Tl can be too wide as well as too narrow."]}, "run_times": {"this_property": ["r²SCAN+SOC single point with band energies (8 atoms, 4×4×4 k-mesh, with a search for the band edges): 2.4 min on 16 vCPUs (Intel Xeon)."]}}